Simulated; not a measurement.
{"formula": "K3MnZr2Te6", "space_group": "C2/m", "property": "refractive index and optical absorption", "method": {"name": "r²SCAN+rVV10 by independent particles, moved to HSE06's gap, without excitons, local fields, phonons or spin–orbit coupling", "program": "dft", "known_error": "We have no test on magnets, and in our tests on 54 other crystals with direct gaps over 1.2 eV, it missed the refractive index measured below the gap by 3% on average."}, "notes": ["HSE06 can hold up moments and open a false gap in a compound that is really a metal, as many with one d electron or a mixed valence are.", "The onsets share the error of HSE06's gap. In our tests on eight chalcogenides of divalent manganese, HSE06 missed the measured gap by 0.3 eV on average, and was about 1 eV too narrow in the one oxide.", "The remaining notes are on the crystal's structure and ground state.", "r²SCAN+rVV10 can choose the wrong magnetic order, or give one to a crystal that really has none."], "caution": "Some of these results are doubtful; see the notes after them.", "values": {"refractive_index_at_long_wavelengths": 3.05, "electronic_permittivity": 9.28, "refractive_index_at_589_nm": 2.8, "refractive_index_at_589_nm_by_polarisation": {"along b": 2.27, "at 30° from c": 2.9, "at 12° from a": 3.38}, "birefringence_at_long_wavelengths": 0.665, "birefringence_at_589_nm": 1.11, "abbe_number": null, "onset_of_direct_absorption_at_1_per_μm_eV": 0.77, "onset_above_band_gap_eV": 0.1, "onset_of_direct_absorption_at_10_per_μm_eV": 1.25, "direct_absorption_at_589_nm_per_μm": 18, "efficiency_of_an_ideal_solar_cell_0.5_μm_thick_by_direct_absorption_percent": 20.1}, "structure": {"cell": {"a": 7.393, "b": 12.696, "c": 8.472, "beta": 107.03}, "sites": [["K", "2a", 0, 0, 0], ["K", "4g", 0, 0.3265, 0], ["Mn", "2d", 0, 0.5, 0.5], ["Zr", "4h", 0, 0.1524, 0.5], ["Te", "4i", 0.2407, 0, 0.7157], ["Te", "8j", 0.2283, 0.3333, 0.6934]], "relaxed_in": "r²SCAN+rVV10", "starting_structure": "a calculated one from the Alexandria database"}, "ground_state": {"method": "r²SCAN+rVV10", "program": "dft", "energy_above_hull_meV_per_atom": 28, "magnetic_order": "antiferromagnetic"}, "notes_on_the_results": {"notes": ["Every transition is moved up by 0.40 eV, which makes the least direct gap 0.72 eV, as in HSE06. The band gap in HSE06 is 0.67 eV, and without phonons nothing is absorbed between the two.", "The transition across r²SCAN+rVV10's least direct gap is weak: its Kane energy 2|p|²/m is 0.01 eV, as a mean over polarisations. The first transition at that point whose mean Kane energy is 1 eV or more lies 1.95 eV higher.", "Some polarisation reaches 1 per μm at 0.74 eV, and at 1.20 eV all of them do, a spread of 0.46 eV. The first polarisation lies along b and the last at 11° from c, 90° apart.", "Up to 8 eV, the mean ε₂, smoothed by 0.1 eV, has 6 peaks, of which the lowest in energy and the most prominent are 3.7 at 1.3 eV, 6.1 at 1.9 eV, 7.8 at 2.7 eV and 8.3 at 5.4 eV.", "Light of 589 nm lies above the direct gap, so the index there is the real part of a complex one, which we haven't tested and which can change fast with the wavelength. The mean index doesn't rise from 656 nm to 486, where it is 3.36 and 3.23, so it has no Abbe number.", "Sunlight (AM1.5G) offers 61.1 mA/cm² above the band gap of 0.67 eV, of which a film 500 nm thick on a mirror, with no reflection at its front, absorbs 55.3. With only the radiative loss of a perfect absorber with that gap, a film's efficiency would be 20.1%. That is as uncertain as the absorption near the edge.", "The shift exceeds the gap that it corrects, so the strength of the absorption near the edge is uncertain. Where that absorption is strong, the index is uncertain too, even at long wavelengths. In a magnet one shift for all transitions is crude, and those within an ion's own shell, which colour many such crystals, are missing. If p, d or f levels of Te form a band edge, spin–orbit coupling mixes them, which can brighten a weak or forbidden transition, though not one that parity forbids, and can shrink the spread between polarisations.", "The remaining notes are on the crystal's structure and ground state.", "The ground state's band edges weren't searched for again with spin–orbit coupling, so its gap with that may be too wide.", "Calculated moments can open a gap as narrow as this crystal's in one that is really a metal, as r²SCAN's do in TaSe₂, though a real gap may also be wider."]}, "run_times": {"this_property": ["HSE06 single point with band energies, 3 runs (24 atoms, 12 k-points, spin-polarised): from 1.9 min (bands at 7 k-points) to 2.3 min (bands at 5 k-points) on 32 vCPUs (Intel Xeon), summing to 6.1 min.", "PBEsol+U single point, 2 runs (24 atoms, 4 k-points, spin-polarised): 21 to 25 s each on 4 vCPUs (Intel Xeon).", "PBEsol+U search for the lowest filling of the orbitals (24 atoms, 4 k-points, spin-polarised, light settings): 35 s on 4 vCPUs (Intel Xeon).", "r²SCAN+rVV10 single point with independent-particle optics (24 atoms, 147 k-points, 324 bands, k·p interpolation between the k-points, spin-polarised): 7.0 min on 16 vCPUs (Intel Xeon).", "r²SCAN+rVV10 single point with independent-particle optics (24 atoms, 147 k-points, 1 k-point for the optics, 62 empty bands, spin-polarised): 4.3 min on 16 vCPUs (Intel Xeon).", "Together these used 6.4 vCPU-hours."]}}